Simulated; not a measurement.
{"material": "amorphous Zr₆₀Si₂₇Sr₁₃ oxide", "nominal_atomic_percent": {"O": 65.16, "Si": 9.41, "Sr": 4.53, "Zr": 20.91}, "how_its_cells_were_made": "The learned potential PET-MAD-S 1.6 cooled 6 melts of about 100 atoms (starting temperature 3900 to 4300 K) at 86 to 96 K/ps, with its pressure corrected to DFT's, to 45% of their starting temperature, and then to 300 K in a few ps. VASP, in r²SCAN+rVV10 without spin, then relaxed each glass's atoms and volume at 0 K. Springs kept the hot anions from pairing. So fast a quench leaves more disorder than a real glass has, and the composition may really crystallise or unmix.", "cell": "Number 5 of 6. One cell's values scatter about the glass's.", "atoms_in_the_cell": {"O": 65, "Si": 9, "Sr": 5, "Zr": 21}, "structure": {"method": "A learned potential's quench, last relaxed in r²SCAN+rVV10 by our DFT code.", "cubic_cell_side_angstrom": 11.045, "positions_angstrom": {"O": [[6.82, 1.03, 8.87], [4.28, 2.67, 7.0], [0.71, 4.11, 2.81], [7.5, 9.69, 9.91], [1.02, 10.43, 9.75], [2.66, 10.88, 1.4], [5.57, 1.52, 1.05], [9.18, 10.61, 4.68], [10.88, 1.18, 3.22], [5.83, 7.29, 9.53], [0.16, 5.8, 9.37], [6.78, 6.05, 4.25], [11.01, 2.67, 6.47], [1.01, 9.98, 3.84], [5.19, 8.64, 5.96], [10.2, 11.01, 0.79], [3.85, 10.09, 4.17], [10.89, 5.42, 6.4], [1.99, 8.77, 6.02], [5.59, 6.34, 7.07], [8.72, 4.26, 1.4], [4.48, 2.35, 9.62], [7.1, 7.38, 0.82], [7.98, 10.39, 7.26], [8.2, 2.82, 7.52], [8.33, 7.79, 7.72], [10.86, 2.6, 0.98], [10.52, 8.21, 5.04], [10.96, 10.68, 6.76], [10.87, 3.21, 9.47], [10.45, 6.11, 0.9], [5.92, 4.67, 0.18], [9.41, 0.95, 9.1], [4.35, 8.53, 0.74], [2.32, 4.34, 8.75], [1.49, 4.28, 0.17], [2.75, 0.18, 7.55], [8.65, 5.75, 9.55], [10.91, 8.23, 7.77], [1.38, 7.77, 10.95], [1.86, 1.95, 10.13], [2.91, 8.62, 9.0], [2.48, 2.38, 1.8], [9.76, 8.14, 10.49], [1.54, 7.18, 3.99], [8.39, 5.43, 6.77], [7.97, 8.43, 5.1], [5.24, 0.36, 6.14], [8.08, 1.78, 2.24], [9.06, 2.26, 4.79], [4.82, 4.38, 4.77], [6.41, 10.32, 4.15], [8.14, 2.95, 10.22], [9.66, 4.68, 4.15], [2.2, 4.62, 5.14], [3.2, 6.62, 7.63], [3.96, 10.91, 10.16], [10.8, 8.45, 1.89], [4.81, 5.98, 2.58], [8.29, 9.44, 2.6], [6.47, 3.81, 2.85], [4.13, 1.77, 3.88], [5.51, 9.96, 8.3], [1.82, 1.51, 4.95], [3.64, 6.04, 10.46]], "Si": [[5.69, 5.02, 3.56], [1.22, 3.34, 1.5], [1.04, 8.57, 4.72], [1.43, 3.48, 9.73], [8.2, 2.0, 8.89], [7.91, 9.71, 4.14], [10.9, 7.63, 0.48], [7.05, 10.46, 8.56], [5.09, 10.1, 5.22]], "Sr": [[3.65, 6.7, 5.17], [6.33, 10.13, 1.05], [6.56, 1.85, 4.42], [8.68, 6.63, 2.61], [4.88, 4.52, 8.71]], "Zr": [[9.99, 6.42, 7.93], [2.68, 0.49, 3.38], [10.96, 0.98, 10.33], [4.71, 8.01, 8.04], [1.48, 9.76, 7.83], [6.91, 3.1, 0.94], [9.49, 9.25, 6.59], [7.17, 6.79, 6.11], [9.6, 2.89, 2.79], [2.78, 9.44, 11.0], [9.42, 3.75, 6.13], [0.58, 5.42, 4.46], [10.27, 10.29, 2.55], [3.73, 1.53, 0.21], [5.15, 6.55, 0.61], [10.87, 1.1, 5.31], [9.82, 4.57, 10.71], [4.46, 0.91, 8.12], [7.86, 7.64, 10.02], [3.34, 2.96, 5.32], [2.13, 6.43, 9.31]]}}, "density": {"method": "The volume that VASP's r²SCAN+rVV10 gave after the learned potential's quench.", "known_error": "It was 4% from the measured density (root mean square) in 45 oxide glasses and dense films.", "g_per_cm3": 4.49}, "thermal_conductivity": {"method": "Calculated by the harmonic theory of Allen and Feldman, in r²SCAN+rVV10 without spin, by our plane-wave PAW DFT code. That relaxed the cell's atoms again at its volume, to 0.003 eV/Å, and found its force constants by perturbation theory, at 500 eV and Γ. They were interpolated to 4×4×4 wavevectors, with the long-ranged forces of the Born charges. A mode's diffusivity sums its couplings to the others by the heat flux, and we gave that sum's delta function a Gaussian's standard deviation of 1.2 meV, which is four spacings of the lower half of the modes. The modes have Bose–Einstein statistics, and the structure is frozen at every temperature. Anharmonicity, the long free paths of sound waves, any electrons' heat and a film's interfaces are left out.", "known_error": "It usually reads low, and it failed its check on films. For about 55 bulk oxide glasses at room temperature, it gave a median 0.8 of the measured value, and 0.65 to 1.1 for eight in ten. About a quarter of those were measured as diffusivities, which we multiplied by our own heat capacities. For 19 oxide and nitride films the median was 0.8 too, but that range was 0.5 to 1.6, and it predicted the changes between one laboratory's films no better than assuming none. In–Zn and In–Ga–Zn oxides read 0.45 to 0.75, and no oxide of Hf or Zr could be checked. Other temperatures are nearly unchecked, and the cold values can be much lower still, as Si₃N₄'s was at 100 K.", "at_300_k_w_per_m_k": 0.808, "along_x_y_and_z_at_300_k_w_per_m_k": [0.81, 0.836, 0.778], "by_temperature_w_per_m_k": {"100 K": 0.418, "150 K": 0.572, "200 K": 0.679, "250 K": 0.754, "300 K": 0.808, "400 K": 0.877, "500 K": 0.917, "600 K": 0.941}}, "dielectric_response": {"method": "Perturbation theory in r²SCAN+rVV10 by our DFT code, on a shifted 2×2×2 mesh, with the ions' part from the harmonic modes at Γ. One soft mode can dominate that part in a cell.", "known_error": "These weren't themselves checked against measurements. In 356 oxide cells both constants were a median 2% above those of a method in VASP, whose static constant erred by about 25% against measured oxides. That one was 1.6 to 1.8 times too high for five of nine films with much La or Zr, and only 0.4 to 0.6 of the four highest measured constants, those of Nb₂O₅, SrTa₂O₆, LaLuO₃ and a bismuth borate.", "electronic_dielectric_constant": 3.7, "static_dielectric_constant": 13.8, "mean_born_charges_e": {"O": -2.25, "Si": 3.47, "Sr": 2.64, "Zr": 4.85}}, "run_times": ["r²SCAN+rVV10 relaxation, perturbation theory with a field and Allen–Feldman sums in our DFT code (100 atoms): 523 s on 16 vCPUs (AMD EPYC)."]}